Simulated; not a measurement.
{"fragment": "AlH(acac)", "formula": "AlC5H8O2", "abbreviations": {"acac": "acetylacetonate, C5H7O2"}, "face": "IrAl(110)", "about": "Part of a network of reactions for the thermal atomic layer deposition of IrAl on itself. The slab was cut from the crystal at rev-vdW-DF2's lattice (a = 3.006 Å), and is 6.5 Å thick, with its lowest 50% of atoms held and Al and Ir outermost. In rev-vdW-DF2 it had the lowest surface energy, by only 1 to 3%, of 8 endings of 5 low-index faces that aren't polar, each in its smallest cell, at chemical potentials midway between those of the film's equilibria with its two neighbouring solids. In rev-vdW-DF2's tests of this slab with Cl, CO and an adatom, a finer k-mesh than the energies' moved an energy of adsorption by up to 0.04 eV (2.2%), a wider cell (where the site was the same) by 0.02 eV (1.0%), and more held layers by 0.08 eV (4.1%), where the percentages are of those energies' mean size.", "method": "Plane-wave PAW DFT. rev-vdW-DF2 made the structures and vibrations, from starts that learned potentials proposed, and r²SCAN+rVV10, optB88-vdW and RPBE are single points on those structures. optB88-vdW is close kin to rev-vdW-DF2, so their agreement shows little, and RPBE has no dispersion, so it binds large fragments too weakly. A star marks what is adsorbed. Each fragment is alone in its cell on a clean face, where a film that grows is crowded and rough. Energies are electronic, with no zero-point energy unless they say so. The slab is Al32Ir32, with its lowest 32 atoms held, in a cell of 1.02 nm² by 25 Å, with a dipole correction. Its k-mesh is 2×2 shifted for structures and 3×3 for energies, which are extrapolated from a Gaussian smearing of 0.2 eV. Each energy had a search for lower electronic states. rev-vdW-DF2's also tested for a magnet, and the other methods have spin only where it found one. Free molecules and solids were relaxed in rev-vdW-DF2 too, in cells and meshes of their own, and each method has one cutoff for them and the slab. Atoms count as bonded within 1.22 times the sum of their covalent radii plus 0.1 Å, and hollows of different stacking aren't told apart. Wavenumbers are with the slab held still, so by the reduced mass the stretch of a bond to one of its atoms is too low, by up to about half where that atom is much the lighter.", "search": "The learned potential PET-MAD relaxed 112 starts, which were made by docking it at random sites. It then tried 96 changes to the lowest. Another learned potential relaxed 144 more starts. DFT relaxed 8 of the proposed structures. Its state came from none of those searches' starts, but from a second search or a saddle's descent.", "known_errors": ["Against 9 binding energies of H, O and small molecules on Ru, Rh and Ir, derived from measurements, the mean absolute error was 0.33 eV (29% of the mean size) in rev-vdW-DF2, 0.49 (43%) in r²SCAN+rVV10, 0.33 (29%) in optB88-vdW and 0.29 (25%) in RPBE. In rev-vdW-DF2, all of them were too strong. RPBE's error is mostly that of NH₃ and two alkanes, which it binds too weakly or not at all. In rev-vdW-DF2, 7 differences between them of over 0.2 eV (0.61 on average) were 25% off, and 100% had the right sign. So rev-vdW-DF2 missed our pass mark (0.2 eV and 25%, with differences under 50% off and 85% right in sign). Trends between faces are barely tested. No measured case had a halogen, a precursor or a large ligand, or was on Mo or a compound.", "In all 26 whole reactions that were checked against tabulated enthalpies (of metal halides, carbonyls and RuO₄), all four methods put the way from the gaseous precursor to the film too far uphill, by a mean 1.6 to 1.9 eV a molecule (47% to 57% of the mean size). Their spread doesn't show this error, and how it's shared among the steps is unknown.", "A random 75 early fragments were searched again, about three times as hard and from another seed. In rev-vdW-DF2 that found a state over 0.1 eV lower (3% of a mean formation energy) in 6 of them, by at most 0.8 eV. The larger ones among them had had about 50 to 65 starts on PET-MAD, where later ones have 112."], "first_starts_that_became_something_else_on_PET-MAD": {"Al(acac)* + H*": 52, "AlH(cyclo[C(CH3)(O)C(CH3)(O)CH])*": 2}, "formation_energy_eV": {"reaction": "Al(solid) + 5 CH4(g) + 2 H2O(g) → AlH(acac)* + 8 H2(g)", "rev-vdW-DF2": 1.0, "r²SCAN+rVV10": 1.22, "optB88-vdW": 0.76, "RPBE": 2.72, "range": "1.96 eV, 138% of their mean size (0.46 eV without RPBE)", "signs": "agree"}, "in_rev-vdW-DF2": {"bonded": "Al to 2 Al and 2 Ir; H to 1 Ir", "bonds_to_the_slab_Å": {"Al1–Ir(s)": [2.39, 2.58], "Al1–Al(s)": [2.96, 2.96], "H16–Ir(s)": [1.64]}, "own_bonds_Å": {"C2–C6": 1.49, "Al1–O7": 1.83, "C6–O7": 1.3, "C6–C8": 1.4, "C8–C10": 1.4, "C10–C11": 1.49, "Al1–O15": 1.83, "C10–O15": 1.3}, "bader_charge_e": 1.1, "bader_charges_e": {"Al1": 2.23, "C2": 0.02, "C6": 0.73, "O7": -1.31, "C8": -0.05, "C10": 0.73, "C11": 0.02, "O15": -1.31}, "work_function_eV": {"clean": 5.22, "with_it": 3.5}, "d_band_centre_of_the_bonded_atoms_when_clean_eV": -1.69, "largest_move_of_a_slab_atom_Å": 0.19, "wavenumbers_cm-1": "16 28 46 95 100 115 128 156 161 170 243 267 271 370 398 411 540 547 612 634 646 696 786 936 937 1003 1008 1016 1019 1172 1283 1341 1347 1363 1413 1413 1427 1431 1522 1524 1973 2936 2939 2998 3000 3055 3057 3119", "poses_and_their_eV_above_it_on_the_structures_mesh": [["Al to 2 Al and 2 Ir; H to 1 Ir", 0.0], ["Al to 2 Al and 2 Ir; H to 1 Ir", 0.04], ["Al to 2 Al and 1 Ir; C to 1 Ir (×3); O to 1 Al (×2)", 0.52], ["Al to 1 Al and 1 Ir; C to 1 Ir; C to 1 Al and 1 Ir; O to 1 Al", 0.67]], "structure_Å": "Al1 0.00 0.00 1.86; C2 1.16 -2.71 4.67; H3 2.16 -2.34 4.94; H4 0.67 -3.15 5.54; H5 1.31 -3.48 3.90; C6 0.37 -1.60 4.07; O7 0.94 -0.98 3.08; C8 -0.91 -1.26 4.54; H9 -1.32 -1.84 5.36; C10 -1.65 -0.17 4.05; C11 -2.97 0.21 4.63; H12 -3.74 0.08 3.85; H13 -2.97 1.28 4.88; H14 -3.24 -0.39 5.51; O15 -1.25 0.57 3.07; H16 -1.20 -1.71 1.53; Al(s) 1.70 -1.42 -0.10; Al(s) -1.90 1.13 -0.10; Ir(s) 0.75 1.06 -0.15; Ir(s) -1.00 -1.41 -0.06"}, "notes_on_the_results": {"doubts": ["It is 0.52 eV higher in rev-vdW-DF2 in the lowest pose found with no bond past the usual limit."]}, "run_times": ["a search for a fragment's poses with the learned potential PET-MAD (80 atoms): 492 s on 16 vCPUs (AMD EPYC).", "relaxations with a learned potential, and not DFT (80 atoms): 25 s on one shared H100.", "rev-vdW-DF2 relaxation of a slab, 9 runs (64 to 80 atoms): 18 to 388 s each on 16 vCPUs (AMD EPYC, Intel Xeon).", "rev-vdW-DF2 single point on a slab, with a search for lower electronic states, 3 runs (64 to 80 atoms): 13 to 275 s each on 16 vCPUs (AMD EPYC).", "r²SCAN+rVV10 single point on a slab, with a search for lower electronic states, 2 runs (64 to 80 atoms): 79 to 136 s each on 16 vCPUs (AMD EPYC).", "optB88-vdW single point on a slab, with a search for lower electronic states, 2 runs (64 to 80 atoms): 30 to 43 s each on 16 vCPUs (AMD EPYC).", "RPBE single point on a slab, with a search for lower electronic states, 2 runs (64 to 80 atoms): 19 to 32 s each on 16 vCPUs (AMD EPYC).", "rev-vdW-DF2 force constants of an adsorbate by finite differences in the DFT code, 3 runs (80 atoms): 465 to 705 s each on 16 vCPUs (AMD EPYC)."]}